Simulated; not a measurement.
{"material": "Pd(111) on BN(110) (zinc blende structure)", "family": "metal films on covalent crystals", "design": {"metal": "Pd(111)", "substrate": "cBN(110)"}, "interface": "Pd(111) on BN(110) (zinc blende structure)", "metal_structure": "fcc", "model": "A clean film on a clean face, at 0 K. It is strained to a common cell with at least six of its atoms to a layer, and never to a smaller one or a multiple of that, even where the two lattices match, so it usually meets the face at many different sites. The work of adhesion is the work to part them, or twice the metal's surface energy if that is less. The contact angle follows from it by the Young–Dupré equation.", "method": "r²SCAN+rVV10 with PAW at 450 eV, in the DFT code. The learned potential PET-MAD searched for the face's reconstruction and the film's placing, and DFT relaxed the lowest that it found, with the ceramic's lower half held and the film's outer layers rigid. There is no dipole correction. Each material's crystal and surface energy, and an insulator's band edges, were calculated once beforehand, and aren't among this design's timed runs.", "check_against_measurements": {"summary": "This method failed its check. The work of adhesion was compared with published wetting, mostly read at second hand. Nearly all is of liquid drops, whose works were divided by 0.78, the median ratio of the liquids' measured tensions to the calculated surface energies. On 27 pairs, changes were 0.65 J/m² off, where 0.45 was allowed and predicting none gives 0.61, and the values were 0.7 J/m² too high on average, perhaps because the measured faces were oxidised. Changes of metal on one crystal were 0.44 off, against 0.70, and changes of crystal 0.92, against 0.36. The angle was not scored, and the height and the barrier are unchecked. Only six of the listed crystals were compared, and no film of Sb, Bi or a compound.", "properties": {}}, "work_of_adhesion_J_per_m2": 1.76, "work_to_part_J_per_m2": 1.76, "work_to_part_before_sides_relax_J_per_m2": 2.53, "work_to_part_by_PET_MAD_J_per_m2": 1.22, "given_back_as_sides_relax_J_per_m2": {"film": 0.09, "ceramic": 0.67}, "contact_angle_degrees": 94, "metal_surface_energy_J_per_m2": 1.89, "ceramic_surface_energy_mean_of_both_faces_J_per_m2": 3.31, "first_layer_above_highest_ceramic_atom_angstrom": 1.95, "first_layer_to_nearest_ceramic_atom": {"Pd–B": {"least_angstrom": 2.14, "mean_angstrom": 2.38, "film_atoms": 11, "film_atoms_near_the_least": 8, "near_means_within_angstrom": 0.35}, "Pd–N": {"least_angstrom": 2.1, "mean_angstrom": 2.32, "film_atoms": 11, "film_atoms_near_the_least": 8, "near_means_within_angstrom": 0.35}}, "in_the_top_angstrom_of_a_cell_of_the_bare_face": "1 N and 1 B", "area_angstrom2": 73.6, "film_principal_strains": [0.0429, -0.0219], "angle_as_laid_between_film_shortest_in_plane_bond_and_face_shortest_repeat_degrees": 13.3, "k_mesh": [4, 3, 1], "electron_barrier_with_HSE06_edges_eV": 3.16, "ceramic_HSE06_gap_on_its_mesh_eV": 5.8, "barrier_range_over_the_middle_atoms_eV": 0.26, "barrier_definition": "The bulk's HSE06 conduction edge, lined up on the electrostatic potential at the slab's middle atoms, less the slab's r²SCAN+rVV10 Fermi level. The range is the span of those atoms' line-ups. That span is between single sites of a thin, relaxed slab, and isn't the mean's error. In 173 test designs the innermost atoms alone moved the mean by at most about 0.25 eV.", "bulk_HSE06_and_r2SCAN_edges_seconds_on_16_CPUs": 7, "structure_relaxed_by_PET_MAD": {"cell_angstrom": [[0.0, 7.213, 0.0], [-10.201, 0.0, 0.0], [0.0, 0.0, 27.367]], "elements": ["B", "B", "B", "B", "B", "B", "B", "B", "N", "N", "N", "N", "N", "N", "N", "N", "B", "B", "B", "B", "B", "B", "B", "B", "N", "N", "N", "N", "N", "N", "N", "N", "B", "B", "B", "B", "B", "B", "B", "B", "N", "N", "N", "N", "N", "N", "N", "N", "B", "B", "B", "B", "B", "B", "B", "B", "N", "N", "N", "N", "N", "N", "N", "N", "B", "B", "B", "B", "B", "B", "B", "B", "N", "N", "N", "N", "N", "N", "N", "N", "B", "B", "B", "B", "B", "B", "B", "B", "N", "N", "N", "N", "N", "N", "N", "N", "B", "B", "B", "B", "B", "B", "B", "B", "N", "N", "N", "N", "N", "N", "N", "N", "Pd", "Pd", "Pd", "Pd", "Pd", "Pd", "Pd", "Pd", "Pd", "Pd", "Pd", "Pd", "Pd", "Pd", "Pd", "Pd", "Pd", "Pd", "Pd", "Pd", "Pd", "Pd", "Pd", "Pd", "Pd", "Pd", "Pd", "Pd", "Pd", "Pd", "Pd", "Pd", "Pd", "Pd", "Pd", "Pd", "Pd", "Pd", "Pd", "Pd", "Pd", "Pd", "Pd", "Pd"], "positions_angstrom": [[-6.375, 1.615, 5.712], [-6.375, 5.222, 5.712], [-3.825, 1.615, 5.712], [-3.825, 5.222, 5.712], [-1.275, 1.615, 5.712], [-1.275, 5.222, 5.712], [-8.925, 1.615, 5.712], [-8.925, 5.222, 5.712], [-7.65, 0.953, 5.5], [-7.65, 4.559, 5.5], [-5.1, 0.953, 5.5], [-5.1, 4.559, 5.5], [-2.55, 0.953, 5.5], [-2.55, 4.559, 5.5], [-10.201, 0.953, 5.5], [-10.201, 4.559, 5.5], [-7.651, 7.201, 6.72], [-7.651, 3.594, 6.72], [-5.1, 7.201, 6.72], [-5.1, 3.594, 6.72], [-2.55, 7.201, 6.72], [-2.55, 3.594, 6.72], [-10.201, 7.201, 6.72], [-10.201, 3.594, 6.72], [-6.375, 2.718, 6.745], [-6.375, 6.325, 6.745], [-3.825, 2.718, 6.745], [-3.825, 6.325, 6.745], [-1.275, 2.718, 6.745], [-1.275, 6.325, 6.745], [-8.926, 2.718, 6.745], [-8.926, 6.325, 6.745], [-6.376, 1.793, 8.065], [-6.376, 5.4, 8.065], [-3.825, 1.793, 8.065], [-3.825, 5.4, 8.065], [-1.275, 1.793, 8.065], [-1.275, 5.4, 8.065], [-8.926, 1.793, 8.065], [-8.926, 5.4, 8.065], [-7.651, 0.895, 8.053], [-7.651, 4.502, 8.053], [-5.1, 0.895, 8.053], [-5.1, 4.502, 8.053], [-2.55, 0.895, 8.053], [-2.55, 4.502, 8.053], [0.0, 0.895, 8.053], [0.0, 4.502, 8.053], [-7.651, 0.0, 9.327], [-7.651, 3.607, 9.327], [-5.101, 0.0, 9.327], [-5.101, 3.607, 9.327], [-2.55, 0.0, 9.327], [-2.55, 3.607, 9.327], [0.0, 0.0, 9.327], [0.0, 3.607, 9.327], [-6.376, 2.705, 9.327], [-6.376, 6.312, 9.327], [-3.826, 2.705, 9.327], [-3.826, 6.312, 9.327], [-1.275, 2.705, 9.327], [-1.275, 6.312, 9.327], [-8.926, 2.705, 9.327], [-8.926, 6.312, 9.327], [-6.374, 1.803, 10.595], [-6.377, 5.407, 10.589], [-3.823, 1.803, 10.602], [-3.826, 5.406, 10.593], [-1.276, 1.8, 10.598], [-1.276, 5.4, 10.592], [-8.926, 1.799, 10.586], [-8.926, 5.401, 10.586], [-7.651, 0.904, 10.603], [-7.653, 4.504, 10.601], [-5.099, 0.906, 10.609], [-5.1, 4.508, 10.607], [-2.549, 0.902, 10.606], [-2.551, 4.503, 10.612], [0.0, 0.901, 10.594], [-0.003, 4.5, 10.603], [-7.655, 7.208, 11.89], [-7.649, 3.589, 11.888], [-5.108, 7.218, 11.9], [-5.094, 3.593, 11.9], [-2.552, 7.203, 11.888], [-2.541, 3.59, 11.913], [-10.204, 7.198, 11.865], [-10.2, 3.587, 11.894], [-6.376, 2.728, 11.89], [-6.379, 6.344, 11.888], [-3.824, 2.718, 11.914], [-3.825, 6.338, 11.895], [-1.277, 2.706, 11.916], [-1.266, 6.322, 11.884], [-8.935, 2.715, 11.9], [-8.922, 6.325, 11.88], [-6.403, 1.744, 13.082], [-6.374, 5.312, 12.991], [-3.839, 1.712, 13.102], [-3.811, 5.304, 13.005], [-1.287, 1.663, 13.071], [-1.227, 5.316, 13.044], [-8.953, 1.651, 12.992], [-8.902, 5.295, 12.999], [-7.673, 0.96, 13.098], [-7.627, 4.556, 13.101], [-5.138, 0.952, 13.122], [-5.092, 4.586, 13.094], [-2.577, 0.904, 13.121], [-2.52, 4.578, 13.117], [-10.216, 0.89, 13.1], [-10.16, 4.532, 13.115], [-3.833, 2.501, 15.144], [-2.83, 7.163, 15.075], [-2.065, 4.514, 15.213], [-6.562, 3.032, 14.992], [-5.552, 0.478, 15.161], [-4.743, 5.107, 15.17], [-9.513, 3.846, 15.149], [-8.393, 1.198, 15.166], [-7.51, 5.752, 15.06], [-11.314, 1.979, 15.216], [-10.347, 6.57, 14.891], [-3.555, 4.108, 17.446], [-2.63, 1.502, 17.436], [-1.67, 6.123, 17.348], [-6.344, 4.761, 17.391], [-5.431, 2.156, 17.393], [-4.429, 6.699, 17.369], [-9.134, 5.49, 17.344], [-8.213, 2.849, 17.335], [-7.203, 7.361, 17.359], [-10.982, 3.506, 17.432], [-10.008, 0.866, 17.369], [-3.249, 5.73, 19.62], [-2.322, 3.107, 19.62], [-1.394, 0.484, 19.62], [-6.031, 6.385, 19.62], [-5.104, 3.762, 19.62], [-4.176, 1.139, 19.62], [-8.813, 7.041, 19.62], [-7.886, 4.418, 19.62], [-6.958, 1.795, 19.62], [-10.668, 5.074, 19.62], [-9.741, 2.451, 19.62], [-3.867, 2.669, 21.867], [-2.94, 7.26, 21.867], [-2.013, 4.637, 21.867], [-6.649, 3.325, 21.867], [-5.722, 0.702, 21.867], [-4.795, 5.292, 21.867], [-9.432, 3.981, 21.867], [-8.504, 1.358, 21.867], [-7.577, 5.948, 21.867], [-11.286, 2.014, 21.867], [-10.359, 6.604, 21.867]]}, "structure_relaxed_by_DFT": {"cell_angstrom": [[0.0, 7.213, 0.0], [-10.201, 0.0, 0.0], [0.0, 0.0, 27.367]], "elements": ["B", "B", "B", "B", "B", "B", "B", "B", "N", "N", "N", "N", "N", "N", "N", "N", "B", "B", "B", "B", "B", "B", "B", "B", "N", "N", "N", "N", "N", "N", "N", "N", "B", "B", "B", "B", "B", "B", "B", "B", "N", "N", "N", "N", "N", "N", "N", "N", "B", "B", "B", "B", "B", "B", "B", "B", "N", "N", "N", "N", "N", "N", "N", "N", "B", "B", "B", "B", "B", "B", "B", "B", "N", "N", "N", "N", "N", "N", "N", "N", "B", "B", "B", "B", "B", "B", "B", "B", "N", "N", "N", "N", "N", "N", "N", "N", "B", "B", "B", "B", "B", "B", "B", "B", "N", "N", "N", "N", "N", "N", "N", "N", "Pd", "Pd", "Pd", "Pd", "Pd", "Pd", "Pd", "Pd", "Pd", "Pd", "Pd", "Pd", "Pd", "Pd", "Pd", "Pd", "Pd", "Pd", "Pd", "Pd", "Pd", "Pd", "Pd", "Pd", "Pd", "Pd", "Pd", "Pd", "Pd", "Pd", "Pd", "Pd", "Pd", "Pd", "Pd", "Pd", "Pd", "Pd", "Pd", "Pd", "Pd", "Pd", "Pd", "Pd"], "positions_angstrom": [[-6.375, 1.615, 5.712], [-6.375, 5.222, 5.712], [-3.825, 1.615, 5.712], [-3.825, 5.222, 5.712], [-1.275, 1.615, 5.712], [-1.275, 5.222, 5.712], [-8.925, 1.615, 5.712], [-8.925, 5.222, 5.712], [-7.65, 0.953, 5.5], [-7.65, 4.559, 5.5], [-5.1, 0.953, 5.5], [-5.1, 4.559, 5.5], [-2.55, 0.953, 5.5], [-2.55, 4.559, 5.5], [-10.201, 0.953, 5.5], [-10.201, 4.559, 5.5], [-7.651, 7.201, 6.72], [-7.651, 3.594, 6.72], [-5.1, 7.201, 6.72], [-5.1, 3.594, 6.72], [-2.55, 7.201, 6.72], [-2.55, 3.594, 6.72], [-10.201, 7.201, 6.72], [-10.201, 3.594, 6.72], [-6.375, 2.718, 6.745], [-6.375, 6.325, 6.745], [-3.825, 2.718, 6.745], [-3.825, 6.325, 6.745], [-1.275, 2.718, 6.745], [-1.275, 6.325, 6.745], [-8.926, 2.718, 6.745], [-8.926, 6.325, 6.745], [-6.376, 1.793, 8.065], [-6.376, 5.4, 8.065], [-3.825, 1.793, 8.065], [-3.825, 5.4, 8.065], [-1.275, 1.793, 8.065], [-1.275, 5.4, 8.065], [-8.926, 1.793, 8.065], [-8.926, 5.4, 8.065], [-7.651, 0.895, 8.053], [-7.651, 4.502, 8.053], [-5.1, 0.895, 8.053], [-5.1, 4.502, 8.053], [-2.55, 0.895, 8.053], [-2.55, 4.502, 8.053], [0.0, 0.895, 8.053], [0.0, 4.502, 8.053], [-7.651, 0.0, 9.327], [-7.651, 3.607, 9.327], [-5.101, 0.0, 9.327], [-5.101, 3.607, 9.327], [-2.55, 0.0, 9.327], [-2.55, 3.607, 9.327], [0.0, 0.0, 9.327], [0.0, 3.607, 9.327], [-6.376, 2.705, 9.327], [-6.376, 6.312, 9.327], [-3.826, 2.705, 9.327], [-3.826, 6.312, 9.327], [-1.275, 2.705, 9.327], [-1.275, 6.312, 9.327], [-8.926, 2.705, 9.327], [-8.926, 6.312, 9.327], [-6.374, 1.8, 10.602], [-6.376, 5.404, 10.596], [-3.824, 1.8, 10.611], [-3.827, 5.401, 10.6], [-1.277, 1.795, 10.606], [-1.277, 5.396, 10.598], [-8.926, 1.794, 10.593], [-8.926, 5.398, 10.593], [-7.65, 0.902, 10.603], [-7.653, 4.504, 10.6], [-5.1, 0.904, 10.609], [-5.1, 4.506, 10.605], [-2.55, 0.899, 10.605], [-2.551, 4.5, 10.61], [0.001, 0.898, 10.595], [-0.002, 4.499, 10.602], [-7.655, 7.202, 11.901], [-7.65, 3.586, 11.894], [-5.11, 7.211, 11.909], [-5.096, 3.588, 11.907], [-2.553, 7.193, 11.894], [-2.541, 3.582, 11.922], [-10.204, 7.189, 11.874], [-10.202, 3.579, 11.902], [-6.378, 2.728, 11.885], [-6.379, 6.335, 11.887], [-3.824, 2.717, 11.912], [-3.828, 6.33, 11.892], [-1.276, 2.7, 11.915], [-1.267, 6.315, 11.879], [-8.934, 2.712, 11.896], [-8.921, 6.32, 11.878], [-6.401, 1.759, 13.086], [-6.377, 5.326, 13.02], [-3.839, 1.723, 13.112], [-3.811, 5.322, 13.03], [-1.286, 1.672, 13.089], [-1.232, 5.326, 13.053], [-8.952, 1.671, 13.013], [-8.909, 5.316, 13.025], [-7.672, 0.958, 13.095], [-7.634, 4.553, 13.098], [-5.135, 0.951, 13.114], [-5.096, 4.58, 13.094], [-2.574, 0.899, 13.111], [-2.522, 4.574, 13.11], [-10.213, 0.883, 13.096], [-10.164, 4.53, 13.107], [-3.811, 2.53, 15.116], [-2.822, 7.175, 15.022], [-2.028, 4.517, 15.164], [-6.542, 3.066, 14.945], [-5.549, 0.503, 15.125], [-4.722, 5.133, 15.129], [-9.456, 3.817, 15.069], [-8.372, 1.222, 15.126], [-7.497, 5.792, 14.999], [-11.289, 1.988, 15.191], [-10.315, 6.588, 14.864], [-3.548, 4.127, 17.396], [-2.623, 1.513, 17.389], [-1.66, 6.134, 17.306], [-6.346, 4.775, 17.333], [-5.433, 2.179, 17.345], [-4.424, 6.722, 17.322], [-9.129, 5.49, 17.281], [-8.211, 2.864, 17.289], [-7.206, 7.375, 17.321], [-10.971, 3.522, 17.383], [-9.994, 0.864, 17.334], [-3.262, 5.754, 19.559], [-2.335, 3.131, 19.559], [-1.408, 0.508, 19.559], [-6.044, 6.409, 19.559], [-5.117, 3.786, 19.559], [-4.19, 1.163, 19.559], [-8.827, 7.065, 19.559], [-7.899, 4.442, 19.559], [-6.972, 1.819, 19.559], [-10.681, 5.098, 19.559], [-9.754, 2.475, 19.559], [-3.88, 2.693, 21.806], [-2.953, 7.284, 21.806], [-2.026, 4.661, 21.806], [-6.663, 3.349, 21.806], [-5.735, 0.726, 21.806], [-4.808, 5.316, 21.806], [-9.445, 4.005, 21.806], [-8.517, 1.382, 21.806], [-7.59, 5.972, 21.806], [-11.3, 2.038, 21.806], [-10.372, 6.628, 21.806]]}, "run_times": ["search of a film's placings with PET-MAD (156 atoms): 116 s on 16 vCPUs (AMD EPYC).", "r²SCAN+rVV10 relaxation of a slab, 5 runs (44 to 156 atoms): 45 to 337 s each on 16 vCPUs (AMD EPYC, Intel Xeon).", "r²SCAN+rVV10 levels of a slab (156 atoms): 119 s on 16 vCPUs (Intel Xeon)."]}